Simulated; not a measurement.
{"formula": "NaBePO4", "space_group": "P2_1/c", "property": "relaxed structure and ground state", "method": {"name": "RPBE", "program": "dft", "in_general": "The crystal is relaxed with density functional theory in a plane-wave PAW code, using RPBE, a GGA functional, with spin. DFT starts from a learned potential's guess (PET-MAD or PET-OMat) where that lies near the starting structure, and from the starting structure too where the guess goes far. A few collinear magnetic orders are tried wherever a moment survives, and the relaxation keeps the starting symmetry unless such an order lowers it. All this is at 0 K, for perfectly ordered crystals, without zero-point energy, spin–orbit coupling, a Hubbard U or long-range dispersion forces."}, "structure": {"cell": {"a": 8.352, "b": 8.028, "c": 16.773, "beta": 119.75}, "sites": [["Na", "4e", 0.0033, -0.0019, 0.2497], ["Na", "4e", 0.296, 0.0295, 0.0689], ["Na", "4e", 0.3586, 0.0253, 0.5865], ["Be", "4e", 0.0153, 0.1696, 0.4185], ["Be", "4e", 0.3212, 0.1701, 0.2416], ["Be", "4e", 0.3405, 0.6694, 0.4097], ["P", "4e", 0.0232, 0.7077, 0.9188], ["P", "4e", 0.3201, 0.7116, 0.7387], ["P", "4e", 0.3393, 0.2082, 0.9091], ["O", "4e", 0.067, 0.2471, 0.5209], ["O", "4e", 0.0942, 0.5247, 0.9337], ["O", "4e", 0.1209, 0.2333, 0.6846], ["O", "4e", 0.1304, 0.2249, 0.8786], ["O", "4e", 0.1912, 0.6738, 0.4472], ["O", "4e", 0.2085, 0.6721, 0.1544], ["O", "4e", 0.2554, 0.7325, 0.8109], ["O", "4e", 0.2822, 0.5274, 0.7046], ["O", "4e", 0.3778, 0.0265, 0.8911], ["O", "4e", 0.391, 0.1714, 0.3524], ["O", "4e", 0.4569, 0.2486, 0.5137], ["O", "4e", 0.4698, 0.2495, 0.2144]], "relaxed_in": "RPBE", "starting_structure": "a measured one from the Crystallography Open Database", "before_relaxation": {"space_group": "P2_1/c", "cell": {"a": 8.178, "b": 7.818, "c": 16.312, "beta": 120.09}, "sites": [["Na", "4e", 0.0022, 0.0046, 0.2499], ["Na", "4e", 0.2945, 0.0305, 0.0682], ["Na", "4e", 0.3573, 0.0288, 0.5881], ["Be", "4e", 0.0199, 0.1693, 0.419], ["Be", "4e", 0.3191, 0.1699, 0.2411], ["Be", "4e", 0.3419, 0.671, 0.409], ["P", "4e", 0.0256, 0.7098, 0.9187], ["P", "4e", 0.3178, 0.7142, 0.7372], ["P", "4e", 0.3395, 0.2113, 0.9084], ["O", "4e", 0.0699, 0.248, 0.5223], ["O", "4e", 0.1021, 0.5276, 0.9358], ["O", "4e", 0.1193, 0.2314, 0.6855], ["O", "4e", 0.1279, 0.223, 0.8762], ["O", "4e", 0.1922, 0.6674, 0.4473], ["O", "4e", 0.2092, 0.6652, 0.1542], ["O", "4e", 0.2505, 0.7322, 0.8094], ["O", "4e", 0.2775, 0.5298, 0.7006], ["O", "4e", 0.3836, 0.0299, 0.8904], ["O", "4e", 0.3921, 0.1645, 0.353], ["O", "4e", 0.4534, 0.2466, 0.5134], ["O", "4e", 0.4707, 0.2499, 0.2137]]}}, "values": {"volume_Å3_per_atom": 11.62, "density_g_per_cm3": 2.59, "formation_energy_eV_per_atom": -2.306, "band_gap_eV": 5.55, "least_direct_gap_eV": 5.55, "magnetic_order": "none"}, "measured": ["The calculation began from the structure of COD 9009570 (Tschermaks Mineralogische und Petrographische Mitteilungen 20 1 1973)."], "notes_on_the_results": {"notes": ["Relaxed NaBePO₄: space group P2_1/c, 84 atoms in the primitive cell, 11.62 Å³ per atom, 2.59 g/cm³", "Neighbours: Na1 has 12 O at 2.59 to 3.24 Å and 3 Be (1 at 3.05 and 2 at 3.11 Å) [distorted NaO₁₂ icosahedron; 3 more O at 3.88 Å]. Na2 has 6 O at 2.38 to 2.77 Å [1 more O at 3.19 Å]. Na3 has 6 O at 2.41 to 2.77 Å [2 more O at 3.26 to 3.29 Å]. Be1, Be2 and Be3 have 4 O at 1.64 to 1.68 Å [BeO₄ tetrahedron, angles 106 to 115°]. P1, P2 and P3 have 4 O at 1.56 to 1.57 Å. O1, O2, O4, O8 and O9 have 1 P at 1.56 Å, 1 Be at 1.65 to 1.68 Å and 2 Na (1 at 2.38 to 2.59 and 1 at 2.77 to 2.91 Å). O3, O7, O11 and O12 have 1 P at 1.56 to 1.57 Å, 1 Be at 1.64 to 1.67 Å and 2 Na at 2.52 to 2.86 Å. O5 and O10 have 1 P at 1.56 Å, 1 Be at 1.65 Å and 2 Na (1 at 2.41 and 1 at 3.14 to 3.20 Å). O6 has 1 P at 1.56 Å, 1 Be at 1.65 Å and 1 Na at 2.61 Å. The shortest Na–Be distance is 3.02 Å, Na–P 3.20 Å, Na–Na 3.60 Å and Be–Be 3.96 Å.", "Formation energy: −2.306 eV per atom, from bcc Na (space group Im-3m), hcp Be (space group P6_3/mmc), black P (space group Cmce; measured enthalpies usually start from red P or else from white P, which lies higher) and O₂ molecules.", "Magnetism: no moments survive from a start with parallel spins.", "Band gap (RPBE): 5.55 eV, direct, at Γ."]}, "run_times": {"this_calculation": ["The learned potential PET-MAD, first guess at the structure, which DFT may not use (84 atoms): 14 s on 4 vCPUs (Intel Xeon).", "RPBE single point, 2 runs (84 atoms): 17 s (12 k-points, spin-polarised) and 23 s (48 k-points) on 16 vCPUs (AMD EPYC).", "RPBE relaxation (84 atoms, 12 k-points, 6 steps): 22 s on 16 vCPUs (AMD EPYC).", "RPBE single point with band energies, 2 runs (84 atoms, 12 k-points): 20 s (bands at 5 k-points) and 29 s (bands at 43 k-points) on 16 vCPUs (AMD EPYC).", "Together these used 31 vCPU-minutes."]}}